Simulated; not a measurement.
{"formula": "BaNi2Cu3", "space_group": "Cmcm", "property": "optical response and colour of a metal", "method": {"name": "r²SCAN", "program": "dft", "known_error": "In our tests on 21 metals, its reflectance near 633 nm missed the measured one by 4 percentage points in the median, but by 19 to 28 in copper, TiN and AuAl₂, and in an earlier test by 38 in VN."}, "notes": ["The spectrum is that of independent particles, without local fields or spin–orbit coupling. The free electrons' damping isn't calculated, but taken as 0.1 eV. The transitions between bands are smeared by 0.1 eV, and their lifetimes, which would smooth peaks and dips, are left out.", "A reflectance is a flat surface's at normal incidence, and the colour is that of its mirror reflection in daylight. They and ε are means over polarisations. The film is free-standing and has that mean ε, and the sunlight is AM1.5G. The sphere is far smaller than the wavelength, and a value for a range is a mean over photon energy.", "r²SCAN puts the filled d bands of Cu too high, so any transitions from them begin too low, in a true metal by some tenths of an eV.", "The lowest plasmon is taken as the first energy at which ε₁ rises through zero with an ε₂ under 2, or under 5 if that zero is sharp. The strongest peak of energy loss can lie far higher. Over 8 eV ε₁ often grazes zero, so the plasmon can be many eV wide, and another zero could have counted. Its energy hasn't been tested against measurement."], "structure": {"cell": {"a": 10.158, "b": 7.944, "c": 4.898}, "sites": [["Ba", "4c", 0, 0.17, 0.25], ["Ni", "8e", 0.2998, 0, 0], ["Cu", "4c", 0, 0.5706, 0.25], ["Cu", "8g", 0.2059, 0.7633, 0.25]], "relaxed_in": "r²SCAN", "starting_structure": "a calculated one from the Alexandria database"}, "values": {"unscreened_plasma_energy_of_free_electrons_eV": 2.73, "least_unscreened_plasma_energy_over_polarisations_eV": 1.88, "polarisation_of_plasmon_and_onset": "along c", "lowest_plasmon_eV": 9.19, "interband_onset_eV": null, "reflectance_percent": {"450 nm": 50, "550 nm": 55, "633 nm": 57, "650 nm": 57}, "permittivity_at_633_nm": {"ε1": -3.3, "ε2": 17}, "interband_ε2": {"0.5 eV": 62, "0.75 eV": 44, "1 eV": 33, "1.25 eV": 30, "1.5 eV": 28, "2 eV": 17, "3 eV": 11, "5 eV": 5.5}, "plasmonic_quality_−ε1/ε2_at_633_nm": 0.19, "colour_CIELAB": {"L*": 79, "a*": 0, "b*": 4, "C*": 4}, "sunlight_absorbed_by_an_opaque_piece_percent": 42, "daylight_through_a_10_nm_film_percent": 28, "width_of_hyperbolic_range_eV": 0.0, "absorption_of_a_small_sphere_in_water_um2_per_um3": {"400 to 700 nm": 19, "700 to 1350 nm": 5.0}, "mean_interband_ε2_from_800_to_2500_nm": 37}, "ground_state": {"method": "r²SCAN", "program": "dft", "energy_above_hull_meV_per_atom": 34, "magnetic_order": "none"}, "notes_on_the_results": {"notes": ["The free electrons' plasma energy is 2.73 eV (1.9 along a, 2.9 along b and 3.3 along c). The plasmon is given for light polarised along c, where the crystal conducts best. That polarisation's ε₁ first rises through zero at 0.99 eV, but with an ε₂ of 37 that is too damped to count as a plasmon. The lowest zero that is sharp, or has little loss, is the plasmon at 9.19 eV.", "For light polarised along c, the ε₂ of the transitions between bands is already over 1 at 0.3 eV, the lowest energy that is looked at, so no onset is given. A clear window, in which it stays under 1 just above the plasmon, is looked for only where the plasmon lies under 5 eV.", "At 633 nm, by axis, ε is 3.4 + 18i along a, −4.5 + 17i along b and −8.7 + 15i along c. Depending on the polarisation, it reflects 50% along a, 57% along b and 63% along c, a contrast of 13 points.", "The absorption of a small sphere of it in water has no strong, clear peak between 0.5 and 5 eV, but rises to 93 μm² per μm³ by 5 eV. The sphere's plasmon needs ε₁ near −3.5 and a small ε₂.", "From 0.32 eV to 2.43 eV, ε₁ is negative for one polarisation and positive for another. But to count as hyperbolic it has to be larger in size than ε₂ in both, and no such range is 0.05 eV wide. Within that stretch it comes nearest at 0.96 eV, where ε is 13 + 26i along a, −17 + 41i along b and −0.83 + 36i along c."]}, "run_times": {"this_property": ["r²SCAN single point with independent-particle optics (12 atoms, 288 k-points, 144-point k-mesh for the optics, 194 bands, k·p interpolation between the k-points): 2.7 min on 4 vCPUs (Intel Xeon 6975P-C)."]}}